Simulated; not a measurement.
{"formula": "PbTeF6", "space_group": "P2_1/c", "property": "lattice thermal conductivity", "of": {"temperature_K": 600}, "method": {"name": "the phonons' Boltzmann equation with three-phonon, four-phonon and isotope scattering, and wave-like tunnelling between branches, on forces from r²SCAN", "program": "The DFT code, phono3py 4.13 and FourPhonon 1.3, with our own scripts for the force constants", "known_error": "In our tests near 300 K, some in PBEsol, crystals that were too anharmonic for this method or had imaginary modes came out at 0.3 to 4 times the measured value."}, "notes": ["The crystal is taken as perfectly ordered, and any mixing of its elements on one kind of site, as in a solid solution, would usually lower the conductivity, and greatly if their masses differ widely.", "An element's sites are numbered in the order in which the structure lists them.", "Wavevectors q are in the reciprocal axes of the conventional cell.", "The vibrations are calculated without spin–orbit coupling, which can shift them with such heavy atoms.", "The remaining notes are on the crystal's structure and ground state.", "Without spin–orbit coupling, the gap in r²SCAN of a halide of Tl or Pb is typically about 10% too narrow.", "With spin–orbit coupling a gap in r²SCAN is usually too narrow, so it needn't be nearer the real one than the gap without."], "caution": "Some of these results are doubtful; see the notes after them.", "values": {"conductivity_W_per_m_K": null}, "structure": {"cell": {"a": 4.616, "b": 12.815, "c": 8.469, "beta": 101.8}, "sites": [["Pb", "4e", 0.145, 0.0047, 0.3034], ["Te", "4e", 0.4387, 0.7247, 0.5327], ["F", "4e", 0.1803, 0.6034, 0.4621], ["F", "4e", 0.2002, 0.1821, 0.4401], ["F", "4e", 0.244, 0.6888, 0.8367], ["F", "4e", 0.2795, 0.5323, 0.0833], ["F", "4e", 0.3045, 0.1201, 0.8397], ["F", "4e", 0.3822, 0.1726, 0.1333]], "relaxed_in": "r²SCAN", "starting_structure": "a calculated one from the Materials Project"}, "ground_state": {"method": "r²SCAN", "program": "dft", "energy_above_hull_meV_per_atom": 0, "magnetic_order": "none"}, "notes_on_the_results": {"notes": ["The conductivity isn't settled, since at 600 K the calculated widths of its phonons are on average 25.1% of their frequencies, counting none as over 100%, and we trust this perturbation theory only up to 8%. Without four-phonon scattering, whose calculated rates are unsure once they are so high, the mean width would be 13.3%. The fitted force constants give no imaginary phonon.", "The solution itself came to 0.60 W/(m K), as a mean over directions. That and the figures below may be far off, and count as no values. In our tests, crystals that were too anharmonic mostly came out at 0.4 to 0.9 times their measured conductivities, but CuI at 4 times. The force constants were fitted to the forces in 70 randomly displaced supercells, with Born charges found by perturbation theory with r²SCAN.", "By direction, the solution came to 0.64 W/(m K) along a, 0.60 along b and 0.52 along c, and its principal values are 0.50, 0.60 and 0.69. The lowest lies 18° from c.", "The heat capacity is 2.61 MJ/(m³ K). In displacements as large as classical thermal motion's, the cubic forces are 25% of the harmonic ones. The strongest bonds set that figure, which says little of a loosely held atom. Over all the modes, most of which carry little heat, the phonons' widths are on average 25.1% of their frequencies, and would be 13.3% without four-phonon scattering. Four-phonon collisions make 38% of the scattering of those that carry the heat.", "Half of the heat is carried by phonons below 41 cm⁻¹, and nine tenths below 453, in a spectrum that reaches 627 and whose widest gap runs from 549 to 599. Half is carried by free paths of over 0.42 nm, in modes that hold 2.5% of the heat capacity. Half is carried by phonons that are faster than 1.2 km/s, and half by those that live longer than 0.42 ps. These medians follow whichever modes still carry the heat, so more scattering can raise them.", "By frequency, in steps of 100 cm⁻¹ from zero, the shares of the heat are 65, 9, 6, 5, 8 and 5%, with 2% above 600. By branch, counted from the lowest at each wavevector, the first 6 carry 18, 18, 9, 2, 2 and 1%, and the other 90 together 49%.", "These are the 8 modes with the largest shares of the heat on this mesh of 165 wavevectors, each with its number of equivalent wavevectors, its frequency, speed and lifetime, and their joint share: branch 1 at q = (0, 0, 1/5), ×2, 14 cm⁻¹, 1.7 km/s, 4.3 ps, 2.4%; branch 2 at q = (1/11, 0, 0), ×2, 12 cm⁻¹, 1.8 km/s, 4.7 ps, 2.2%; branch 2 at q = (0, 1/3, 0), ×2, 17 cm⁻¹, 1.9 km/s, 2.6 ps, 2.2%; branch 3 at q = (1/11, 0, 0), ×2, 19 cm⁻¹, 2.7 km/s, 2.0 ps, 2.1%; branch 2 at q = (0, 0, 1/5), ×2, 15 cm⁻¹, 1.9 km/s, 3.1 ps, 2.1%; branch 3 at q = (0, 0, 1/5), ×2, 21 cm⁻¹, 2.2 km/s, 2.1 ps, 2.0%; branch 2 at q = (1/11, 0, −1/5), ×2, 14 cm⁻¹, 1.4 km/s, 5.3 ps, 1.9%; branch 2 at q = (0, 1/3, 1/5), ×4, 18 cm⁻¹, 1.4 km/s, 3.0 ps, 1.9%. The modes nearest Γ also stand for the longer waves that the mesh misses, so their shares, and those of the lowest frequencies, depend on the mesh. The four-phonon rates are sampled at random, so the lifetime and share of a mode that is scattered mostly that way can be far off.", "It would be 13% higher without four-phonon scattering, the same with one isotope of each element, and the same by relaxation times. Tunnelling between modes gives 84% of it, or 0.50 W/(m K), which is left out of the shares of the heat above. In grains of 100 nm, whose walls scatter every phonon, it is 0.59 W/(m K), or 98% as much. That includes 0.50 W/(m K) of tunnelling, which was calculated again with the walls' scattering added to the modes' widths. Of the heat in those grains, tunnelling aside, half is carried below 42 cm⁻¹ and nine tenths below 454, and the lowest three branches carry 44%. With tunnelling, the conductivity within such a grain is 0.64 W/(m K) along a, 0.60 along b and 0.52 along c. Tunnelling isn't calculated again for the mean values without four-phonon scattering and with one isotope of each element, but is held at 0.50 W/(m K).", "By the fitted force constants, the lowest optical mode at Γ is 28 cm⁻¹, with 50% of its kinetic energy on Te and 49% on F (15% on F1 and 11% on F6); and the lowest mode of the waves that double the cell, at q = (0, 1/2, 0), is 16 cm⁻¹, with 39% of its kinetic energy on Pb, 32% on Te and 30% on F. Under 40 cm⁻¹ the fit can be off by tens of cm⁻¹, and can hide a weak instability. A mode can be low because its atoms are heavy, so these shares needn't show which atom is held most loosely.", "At 600 K its phonons are strongly damped. Heat then also shifts their frequencies, which is left out, and can change the value by a third or more.", "A separate calculation of its harmonic spectrum, by frozen waves, found no imaginary mode at its own wavevectors.", "The remaining notes are on the crystal's structure and ground state.", "The ground state's band edges weren't searched for again with spin–orbit coupling, so its gap with that may be too wide."]}, "run_times": {"this_property": ["Drawing of randomly displaced supercells: 3 s on 4 vCPUs (AMD EPYC).", "r²SCAN single point, 74 runs: from 7 s (96 atoms, 2 k-points) to 55 s (160 atoms, 2 k-points) on 16 vCPUs, summing to 23 min.", "r²SCAN DFPT permittivity and Born charges with their ground state (32 atoms, 20 k-points, further k-points of its own for the field's response): 21 s on 16 vCPUs (AMD EPYC).", "phono3py and FourPhonon, phonon Boltzmann transport with three-phonon scattering and randomly sampled four-phonon processes, after a fit of force constants to given forces (32 atoms, 165 three-phonon q-points): 13 min on 16 vCPUs (AMD EPYC).", "Together these used 9.6 vCPU-hours."]}}